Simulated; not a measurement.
{"formula": "CaCuSeF", "space_group": "P4/nmm", "property": "phonon spectrum", "method": {"name": "harmonic phonons by finite displacements in r²SCAN", "program": "The DFT code for the forces and phonopy 4.13 for the interpolation, with our own scripts for the force constants and sums", "known_error": "In our tests of r²SCAN on insulators without moments, the highest optical frequency at Γ, without any longitudinal shift, was typically 1.3% from the measured one (91 crystals) and the entropy at 298 K 1.2% (62), with nine in ten within about 6 and 4%, but one soft polar mode was 30% too low."}, "notes": ["The force constants are from frozen waves at 10 distinct wavevectors, on a superlattice that is at least 15 Å across.", "The LO–TO splitting is from Born charges and ε∞ found by perturbation theory with r²SCAN.", "The optical frequencies at Γ are without the shift of the longitudinal modes.", "The sums over the modes are given whether or not the crystal survives to each temperature, and leave out anharmonicity and thermal expansion.", "An instability between the calculated wavevectors could be missed, as could a weak one to a uniform strain.", "The Debye temperature is that of a Debye spectrum with the same mean frequency, and can lie far from the usual one, which rests on the sound waves.", "The dispersion's lines are in the reciprocal axes of the conventional cell, and run from Γ up to the wave that doubles the primitive cell. A point with * is interpolated, which is least sure for the lowest branches, and can make a real mode imaginary. At ζ = 0 the longitudinal modes have their shift for that direction.", "The remaining notes are on the crystal's structure and ground state.", "r²SCAN puts Cu's and Ag's filled d levels too high, so such a compound's gap is typically 0.6 to 1.1 eV too narrow, and can close."], "structure": {"origin_choice": 2, "cell": {"a": 3.885, "c": 8.652}, "sites": [["Ca", "2c", 0.25, 0.25, 0.3488], ["Cu", "2a", 0.75, 0.25, 0], ["Se", "2c", 0.25, 0.25, 0.8177], ["F", "2b", 0.75, 0.25, 0.5]], "relaxed_in": "r²SCAN", "starting_structure": "a calculated one, made by putting other elements into a structure from the Materials Project or the Crystallography Open Database and relaxing it with the learned potential PET-OMat"}, "values": {"has_imaginary_modes": false, "highest_frequency_cm-1": 431, "optical_frequencies_at_gamma_cm-1": [71, 71, 76, 76, 99, 122, 127, 127, 148, 148, 157, 176, 178, 178, 241, 254, 254, 261, 317, 334, 334], "highest_longitudinal_frequency_at_gamma_cm-1": 431, "frequencies_at_zone_boundary_cm-1": {"Z": [43, 43, 46, 46, 66, 94, 94, 100, 101, 108, 108, 163, 163, 171, 171, 176, 194, 240, 254, 254, 262, 334, 334, 431], "X": [59, 59, 70, 70, 85, 85, 134, 134, 136, 136, 144, 144, 166, 166, 182, 182, 247, 247, 266, 266, 293, 293, 319, 319], "R": [59, 59, 72, 72, 85, 85, 123, 123, 132, 132, 146, 146, 166, 166, 188, 188, 248, 248, 266, 266, 293, 293, 322, 322], "M": [70, 70, 75, 75, 76, 76, 154, 154, 167, 167, 169, 169, 175, 175, 180, 180, 202, 202, 255, 255, 265, 265, 361, 361], "A": [72, 72, 75, 75, 76, 76, 152, 152, 163, 163, 173, 173, 178, 178, 182, 182, 202, 202, 254, 254, 265, 265, 360, 360]}, "dispersion_cm-1": {"(ζ, 0, 0)": {"ζ = 0": [0, 0, 0, 71, 71, 76, 76, 99, 122, 127, 148, 148, 154, 157, 176, 178, 178, 241, 254, 261, 316, 317, 334, 334], "ζ = 1/8*": [24, 28, 50, 70, 75, 82, 86, 97, 115, 129, 148, 155, 157, 162, 176, 179, 188, 242, 249, 256, 310, 321, 331, 333], "ζ = 1/4*": [40, 55, 66, 68, 80, 91, 99, 107, 126, 134, 146, 159, 160, 168, 178, 186, 214, 230, 246, 264, 296, 322, 326, 328], "ζ = 3/8*": [51, 65, 69, 70, 83, 87, 112, 118, 139, 143, 154, 156, 162, 164, 179, 186, 233, 241, 253, 277, 282, 309, 320, 325], "ζ = 1/2": [59, 59, 70, 70, 85, 85, 134, 134, 136, 136, 144, 144, 166, 166, 182, 182, 247, 247, 266, 266, 293, 293, 319, 319]}, "(ζ, ζ, 0)": {"ζ = 0": [0, 0, 0, 71, 71, 76, 76, 99, 122, 127, 148, 148, 154, 157, 176, 178, 178, 241, 254, 261, 316, 317, 334, 334], "ζ = 1/8*": [39, 42, 56, 73, 77, 84, 93, 99, 111, 139, 154, 155, 159, 165, 183, 184, 188, 240, 242, 253, 304, 320, 328, 339], "ζ = 1/4": [62, 66, 67, 75, 81, 83, 110, 119, 146, 153, 157, 161, 165, 177, 182, 193, 216, 231, 236, 258, 280, 285, 343, 348], "ζ = 3/8*": [69, 71, 72, 74, 78, 79, 135, 150, 152, 164, 165, 173, 175, 178, 179, 188, 215, 228, 245, 248, 263, 270, 355, 357], "ζ = 1/2": [70, 70, 75, 75, 76, 76, 154, 154, 167, 167, 169, 169, 175, 175, 180, 180, 202, 202, 255, 255, 265, 265, 361, 361]}, "(0, 0, ζ)": {"ζ = 0": [0, 0, 0, 71, 71, 76, 76, 99, 126, 127, 127, 148, 148, 176, 178, 178, 193, 241, 254, 254, 261, 334, 334, 431], "ζ = 1/8*": [12, 12, 21, 67, 67, 80, 80, 99, 123, 125, 125, 150, 150, 176, 178, 178, 193, 241, 254, 254, 261, 334, 334, 431], "ζ = 1/4*": [24, 24, 42, 60, 60, 86, 86, 99, 116, 118, 118, 155, 155, 176, 176, 176, 194, 240, 254, 254, 261, 334, 334, 431], "ζ = 3/8*": [35, 35, 53, 53, 58, 91, 91, 100, 106, 112, 112, 160, 160, 173, 173, 176, 194, 240, 254, 254, 262, 334, 334, 431], "ζ = 1/2": [43, 43, 46, 46, 66, 94, 94, 100, 101, 108, 108, 163, 163, 171, 171, 176, 194, 240, 254, 254, 262, 334, 334, 431]}}, "density_of_states": {"bin_width_cm-1": 25, "percent_of_modes": [0, 2, 15, 9, 5, 9, 17, 10, 2, 9, 8, 3, 3, 6, 2, 0, 0, 0]}, "mean_frequency_cm-1": 174, "mean_frequency_by_element_cm-1": {"Ca": 190, "Cu": 94, "Se": 143, "F": 270}, "debye_temperature_of_the_mean_frequency_K": 334, "widest_gap_cm-1": 0, "zero_point_energy_meV_per_atom": 32.4, "vibrational_free_energy_meV_per_atom": {"50 K": 32, "100 K": 28, "200 K": 9, "298 K": -21, "600 K": -156, "1000 K": -393}, "vibrational_entropy_J_per_K_mol_atoms": {"50 K": 3.8, "100 K": 11.6, "200 K": 24.6, "298 K": 33.6, "600 K": 50.4, "1000 K": 63.0}, "isochoric_heat_capacity_J_per_K_mol_atoms": {"50 K": 7.4, "100 K": 15.4, "200 K": 21.5, "298 K": 23.3, "600 K": 24.5, "1000 K": 24.8}, "isochoric_specific_heat_at_298_K_J_per_g_K": 0.461, "mean_on_site_force_constant_N_per_m": {"Ca": 95, "Cu": 39, "Se": 106, "F": 87}, "rms_displacement_along_one_axis_at_298_K_Å": {"Ca": 0.094, "Cu": 0.139, "Se": 0.094, "F": 0.096}, "rms_displacement_along_one_axis_at_0_K_Å": {"Ca": 0.051, "Cu": 0.057, "Se": 0.043, "F": 0.061}, "rms_displacement_by_axis_at_298_K_Å": {"Ca": {"c": 0.101, "perpendicular to c": 0.09}, "Cu": {"c": 0.132, "perpendicular to c": 0.143}, "Se": {"c": 0.096, "perpendicular to c": 0.093}, "F": {"c": 0.102, "perpendicular to c": 0.093}}}, "ground_state": {"method": "r²SCAN", "program": "dft", "energy_above_hull_meV_per_atom": 11, "magnetic_order": "none"}, "notes_on_the_results": {"notes": ["The zone's boundary is listed only where a wave doubles the cell. The softest mode there has 67% of its kinetic energy on Cu and 31% on Se, and moves the atoms mostly perpendicular to c. Cu moves furthest.", "The spectrum has no gap wider than 6 cm⁻¹."]}, "run_times": {"this_property": ["r²SCAN single point, 9 runs (8 atoms, 256 k-points): 10 to 31 s each on 4 vCPUs (AMD EPYC), summing to 3.8 min.", "r²SCAN single point, 37 runs: from 13 s (16 atoms, 128 k-points) to 63 s (32 atoms, 64 k-points) on 16 vCPUs (AMD EPYC), summing to 19 min.", "r²SCAN DFPT permittivity and Born charges with their ground state (8 atoms, 100 k-points, 324-point k-mesh for the density and further k-points of its own for the field's response): 41 s on 4 vCPUs (AMD EPYC).", "phonopy, phonon spectrum and thermal properties from given force constants (8 atoms): 2 s on 4 vCPUs (Intel Xeon).", "phonopy, phonon density of states from given force constants (8 atoms): 2 s on 4 vCPUs (Intel Xeon).", "phonopy, phonon dispersion from given force constants (8 atoms): 1 s on 4 vCPUs (Intel Xeon).", "Together these used 5.4 vCPU-hours."]}}